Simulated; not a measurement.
{"formula": "YInO3", "space_group": "Pnma", "property": "refractive index and optical absorption", "method": {"name": "r²SCAN by independent particles, moved to HSE06's gap, without excitons, local fields, phonons or spin–orbit coupling", "program": "dft", "known_error": "In our tests on 54 crystals with direct gaps over 1.2 eV, it missed the refractive index measured below the gap by 3% on average, while Abbe numbers were about a quarter too high, and absorption near the edge was often only half the measured."}, "notes": ["The remaining notes are on the crystal's structure and ground state.", "The gap in r²SCAN is typically 20 to 30% too narrow, by our tests."], "caution": "The crystal's structure or ground state is in some doubt; see the notes after the results.", "values": {"refractive_index_at_long_wavelengths": 1.99, "electronic_permittivity": 3.95, "refractive_index_at_589_nm": 2.02, "refractive_index_at_589_nm_by_polarisation": {"along a": 2.04, "along b": 2.0, "along c": 2.04}, "birefringence_at_long_wavelengths": 0.039, "birefringence_at_589_nm": 0.04, "abbe_number": 38, "onset_of_direct_absorption_at_1_per_μm_eV": 4.74, "onset_above_band_gap_eV": 0.46, "onset_of_direct_absorption_at_10_per_μm_eV": 5.41, "direct_absorption_at_589_nm_per_μm": 0, "efficiency_of_an_ideal_solar_cell_0.5_μm_thick_by_direct_absorption_percent": 0.0}, "structure": {"cell": {"a": 5.809, "b": 8.117, "c": 5.483}, "sites": [["Y", "4c", 0.065, 0.25, 0.4771], ["In", "4a", 0, 0, 0], ["O", "4c", 0.4309, 0.25, 0.6429], ["O", "8d", 0.1913, 0.5744, 0.6872]], "relaxed_in": "r²SCAN", "starting_structure": "a calculated one from the Materials Cloud three-dimensional crystals database, as copied in the data set Massive Atomic Diversity"}, "ground_state": {"method": "r²SCAN", "program": "dft", "energy_above_hull_meV_per_atom": 44, "magnetic_order": "none"}, "notes_on_the_results": {"notes": ["Every transition is moved up by 0.85 eV, which makes the least direct gap 4.28 eV, as in HSE06. That is also its band gap.", "The transition across r²SCAN's least direct gap, at Γ, is forbidden or nearly so: its Kane energy 2|p|²/m is under 0.01 eV. The first transition at that point whose mean Kane energy is 1 eV or more lies 0.42 eV higher.", "Direct absorption that is under 1 per μm, but can still matter in a thick piece, begins at the least direct gap of 4.28 eV.", "Some polarisation reaches 1 per μm at 4.70 eV, and at 4.98 eV all of them do, a spread of 0.28 eV. By axis, it is first reached at 4.84 eV along a, 4.70 eV along b and 4.98 eV along c.", "Up to 11 eV, the mean ε₂, smoothed, has a peak of 6.5 at 8.2 eV.", "The onsets share the error of HSE06's gap. In our tests on crystals other than halides to which it gave 4 to 6 eV, HSE06 missed 14 measured band gaps by 0.4 eV on average, nearly always too narrow, and 28 edges of absorption by as much, either way.", "The remaining notes are on the crystal's structure and ground state.", "Another structure of this formula, a measured one (COD 4031663) in space group P6_3cm, lies 40 meV per atom below the crystal."]}, "run_times": {"this_property": ["HSE06 single point with band energies (20 atoms, 24 k-points, bands at 1 k-point): 42 s on 16 vCPUs (AMD EPYC).", "r²SCAN single point with independent-particle optics, 2 runs (20 atoms, 72 k-points): 22 s (1 k-point for the optics, 51 empty bands) and 6.3 min (78 empty bands) on 4 vCPUs.", "Together these used 38 vCPU-minutes."]}}